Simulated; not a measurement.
{"title": "SnH₄(g) → SnH₃* + H*, at the two atoms of one dimer (bare Si and bare Si) on otherwise H-covered Si(001)-2×1", "sort": "dissociative adsorption", "process": "epitaxy on Si from the vapour, or its doping, pretreatment or contamination", "equation": "SnH₄(g) → SnH₃* + H*", "surface": "H-covered Si(001)-2×1: rows of dimers, eight to a cell. Each dangling bond bears H, except at the reacting site. The site is the two atoms of one dimer (Si and Si), which are bare. What it costs to uncover a site isn't counted. In the equation, * marks a group on the surface.", "molecules": ["stannane"], "series": [{"series": "dissociative adsorption, as the reaction changes (crystal: Si; face: (001)-2×1; cover of the other sites: H; at the two atoms of one dimer (bare Si and bare Si))", "what_changes": "the reaction", "here": "SnH₄(g) → SnH₃* + H*"}, {"series": "dissociative adsorption, as the cover of the other sites changes (reaction: SnH₄(g) → SnH₃* + H*; crystal: Si; face: (001)-2×1; at the two atoms of one dimer (bare Si and bare Si))", "what_changes": "the cover of the other sites", "here": "H"}, {"series": "dissociative adsorption, as the crystal changes (reaction: SnH₄(g) → SnH₃* + H*; face: (001)-2×1; cover of the other sites: H; site: the two atoms of one dimer)", "what_changes": "the crystal", "here": "Si, at the two atoms of one dimer (bare Si and bare Si)"}, {"series": "dissociative adsorption, as the face changes (reaction: SnH₄(g) → SnH₃* + H*; crystal: Si; cover of the other sites: H)", "what_changes": "the face", "here": "(001)-2×1, at the two atoms of one dimer (bare Si and bare Si)"}, {"series": "dissociative adsorption, as the site changes (reaction: SnH₄(g) → SnH₃* + H*; crystal: Si; face: (001)-2×1; cover of the other sites: H)", "what_changes": "the site", "here": "at the two atoms of one dimer (bare Si and bare Si)"}, {"series": "dissociative adsorption, as the site's atoms change (reaction: SnH₄(g) → SnH₃* + H*; crystal: Si; face: (001)-2×1; cover of the other sites: H; site: the two atoms of one dimer)", "what_changes": "the site's atoms", "here": "at the two atoms of one dimer (bare Si and bare Si)"}], "method": {"slab": "The slab has 7 atomic layers, and was built at the bulk's r²SCAN+rVV10 lattice constants. Its lowest two layers are held, as is the underside's ending of H. The top's reconstruction and cover were chosen, and weren't tested against others. For this record DFT relaxed all but the 64 held atoms of the slab's 158 (Si₁₁₂H₄₆), in a periodic cell of 15.37 by 15.37 Å at 90° (2.36 nm²) that is 27.5 Å high.", "dft": "Plane-wave PAW DFT in our DFT code, with a cutoff of 510 eV (around which the plane waves fade out), the single k-point (0.25, 0.25), Gaussian smearing of 0.02 eV and a dipole correction. Each gas is one molecule in a box, at the same cutoff. Structures were converged on r²SCAN+rVV10's own forces, to 0.03 eV/Å unless a doubt says otherwise, by our optimiser, in which a learned potential only chooses the next point. Each energy is then a single point with a search for lower electronic states, magnetic ones included. The values in HSE06-D3(BJ), rev-vdW-DF2 and RPBE are such single points on r²SCAN+rVV10's structures, and not those methods' own minima or saddles. RPBE has no dispersion term, so can put a state that dispersion binds, as it does a large adsorbed molecule, far too high.", "search": "Paths were searched with the potential PET-MAD (PET-MAD-S 1.6, learned from r²SCAN without spin), with D3(BJ) added. From 2 choices of reacting atoms it relaxed 97 poses with the bonds half made, tried to climb from 5 of them to saddles, and drove the bonds from 10 other starts, and found 9 paths, repeats included. 4 of the lowest paths were then tried in DFT. The record gives one that runs downhill from the gas if there is one, and otherwise the lowest, preferring those without side reactions. Each saddle has a negative curvature in DFT, and was followed down on both sides. A lower path, or another reaction altogether, may exist. Any barrier between the gas and the path's start wasn't searched for in DFT.", "clusters": "A value “on a cluster” is the slab's in HSE06-D3(BJ), plus the named method's less HSE06-D3(BJ)'s on H16Si9Sn, which is cut from each structure around the reacting atoms, with H on its 12 cut bonds. A gas is its own cluster. Those runs are our DFT code's, all-electron and scalar-relativistic, with the functionals in x2c-TZVPPall with added diffuse functions, and with no counterpoise correction. CCSD(T) is on restricted Hartree–Fock orbitals, with a frozen core and frozen natural orbitals, in x2c-TZVPPall, and MP2 adds the step to x2c-QZVPPall with diffuse functions, without extrapolating. Whatever the cluster leaves out, such as most of a molecule's binding by dispersion, stays the hybrid's. As a test of the cut, the change from r²SCAN+rVV10 to HSE06-D3(BJ) in the reaction energy differs by 0.04 eV between cluster and slab, or 2% of that value.", "zero_point_terms": "They are harmonic, from the vibrations of 11 atoms at and around the reacting bonds, with all the others held. Each is for r²SCAN+rVV10's own states, and needn't suit a method whose value is between others."}, "known_errors": ["This sort of step missed our check against measurements. Against 3 measured activation energies of hydrides' and HCl's sticking on Si(001) and Ge(001), with zero-point terms added and the lowest of our mechanisms for each, r²SCAN+rVV10 was off by 0.33 eV on average (98% of their mean size), and too low in each. On the same structures the error was 0.26 eV (77%) in HSE06-D3(BJ), 0.21 eV (62%) in rev-vdW-DF2, 0.19 eV (57%) in RPBE. An apparent activation energy of sticking is only a rough measure of the saddle's energy from the gas.", "In 94 random steps of this kind, a second search with two to four times the tries found a path more than 0.1 eV lower, or one with no barrier, in 6, where barriers averaged 1.0 eV. Six slower ones hadn't ended, and neither search can find a mechanism that wasn't among its routes.", "On our structures, mostly of non-metals, VASP's single points repeated 133 of r²SCAN+rVV10's barriers to 0.008 eV on average (1% of their mean size), and 159 reaction energies to 0.012 eV (1%). A finer k-mesh moved such values by under 0.01 eV on average (under 1%), and by 0.17 eV at most.", "Energies are electronic ones, extrapolated to no smearing, with no zero-point, thermal or entropy terms and no spin–orbit coupling. They hold for this slab and coverage, and the slab's size wasn't varied for this case."], "doubts": ["Some of these results are doubtful; see the notes after them."], "reacting_bonds": {"site_and_mechanism": "SnH₃ goes to a surface Si atom and H to the other", "bonds_to_form": ["Sn159–Si11", "H160–Si12"], "bonds_to_break": ["Sn159–H160"]}, "outcome": "One saddle was found on the path.", "values": [{"quantity": "barrier", "definition": "The energy of the saddle less that of the path's start.", "eV": {"r²SCAN+rVV10": 0.0, "CCSD(T) on a cluster": 0.02, "HSE06-D3(BJ)": 0.0, "rev-vdW-DF2": 0.02, "RPBE": 0.02, "ωB97M-V on a cluster": 0.02}, "agreement": "The slab's 3 methods with dispersion span 0.02 eV.", "zero_point_term_to_add_eV": {"r²SCAN+rVV10": 0.0}}, {"quantity": "saddle's energy from the gas", "definition": "The energy of the saddle less that of the reactants apart. It's negative where the saddle lies below the gas's level.", "eV": {"r²SCAN+rVV10": -0.55, "CCSD(T) on a cluster": -0.5, "HSE06-D3(BJ)": -0.68, "rev-vdW-DF2": -0.46, "RPBE": -0.08, "ωB97M-V on a cluster": -0.58}, "agreement": "The slab's 3 methods with dispersion agree on the sign, and span 0.22 eV, or 40% of r²SCAN+rVV10's value. RPBE, without dispersion, has the same sign as r²SCAN+rVV10.", "zero_point_term_to_add_eV": {"r²SCAN+rVV10": 0.04}}, {"quantity": "reverse barrier", "definition": "The energy of the saddle less that of the path's end.", "eV": {"r²SCAN+rVV10": 2.16, "CCSD(T) on a cluster": 2.26, "HSE06-D3(BJ)": 2.14, "rev-vdW-DF2": 2.02, "RPBE": 1.99, "ωB97M-V on a cluster": 2.21}, "agreement": "The slab's 3 methods with dispersion span 0.14 eV, or 6% of r²SCAN+rVV10's value.", "zero_point_term_to_add_eV": {"r²SCAN+rVV10": -0.04}}, {"quantity": "adsorption energy", "definition": "The energy of the path's start less that of the reactants apart. It's negative where the gas binds, before it reacts. Only places near the reacting sites were searched.", "eV": {"r²SCAN+rVV10": -0.55, "CCSD(T) on a cluster": -0.52, "HSE06-D3(BJ)": -0.68, "rev-vdW-DF2": -0.49, "RPBE": -0.1, "ωB97M-V on a cluster": -0.6}, "agreement": "The slab's 3 methods with dispersion agree on the sign, and span 0.19 eV, or 35% of r²SCAN+rVV10's value. RPBE, without dispersion, has the same sign as r²SCAN+rVV10.", "zero_point_term_to_add_eV": {"r²SCAN+rVV10": 0.04}}, {"quantity": "reaction energy", "definition": "The energy of the path's end less that of the reactants apart. It's negative where the step releases energy. The product is the minimum in which this path ends, and may not be the lowest.", "eV": {"r²SCAN+rVV10": -2.71, "CCSD(T) on a cluster": -2.76, "HSE06-D3(BJ)": -2.82, "rev-vdW-DF2": -2.48, "RPBE": -2.07, "ωB97M-V on a cluster": -2.79}, "agreement": "The slab's 3 methods with dispersion agree on the sign, and span 0.34 eV, or 13% of r²SCAN+rVV10's value. RPBE, without dispersion, has the same sign as r²SCAN+rVV10.", "zero_point_term_to_add_eV": {"r²SCAN+rVV10": 0.07}}], "rate_constants": {"about": "log₁₀ of rates in s⁻¹ over one saddle at one site, by harmonic transition-state theory. Each takes its method's energies, and r²SCAN+rVV10's quantum vibrations of the atoms that the zero-point terms cover, with those under 50 cm⁻¹ raised to that. The spread is that of the methods with dispersion. It isn't the whole error, since tunnelling, other paths, anharmonic motion and the other atoms' entropy are left out. None is given where a barrier is too low for the theory, or from a molecule that the method binds by under 3kT. They haven't been checked against measurements, and aren't rates of growth or etching.", "tables": [{"of": "From the gas over the saddle. It's for a free site and an ideal gas at 1 Torr, and holds while adsorbed molecules mostly desorb again. None is given where they would mostly fill the site.", "rates": [{"celsius": 600, "log10_per_second": {"r²SCAN+rVV10": null, "CCSD(T) on a cluster": null, "HSE06-D3(BJ)": null, "rev-vdW-DF2": 4.5, "RPBE": 2.2, "ωB97M-V on a cluster": null}}, {"celsius": 800, "log10_per_second": {"r²SCAN+rVV10": null, "CCSD(T) on a cluster": 4.3, "HSE06-D3(BJ)": null, "rev-vdW-DF2": 4.1, "RPBE": 2.3, "ωB97M-V on a cluster": null}}, {"celsius": 1000, "log10_per_second": {"r²SCAN+rVV10": 4.3, "CCSD(T) on a cluster": 4.1, "HSE06-D3(BJ)": null, "rev-vdW-DF2": 3.9, "RPBE": 2.4, "ωB97M-V on a cluster": 4.4}}]}, {"of": "Backwards from the path's end over the saddle.", "rates": [{"celsius": 400, "log10_per_second": {"r²SCAN+rVV10": -3.5, "CCSD(T) on a cluster": -4.2, "HSE06-D3(BJ)": -3.3, "rev-vdW-DF2": -2.4, "RPBE": -2.2, "ωB97M-V on a cluster": -3.8}, "spread_in_decades": 1.8}, {"celsius": 600, "log10_per_second": {"r²SCAN+rVV10": 0.2, "CCSD(T) on a cluster": -0.4, "HSE06-D3(BJ)": 0.3, "rev-vdW-DF2": 1.0, "RPBE": 1.2, "ωB97M-V on a cluster": -0.1}, "spread_in_decades": 1.4}, {"celsius": 800, "log10_per_second": {"r²SCAN+rVV10": 2.5, "CCSD(T) on a cluster": 2.0, "HSE06-D3(BJ)": 2.6, "rev-vdW-DF2": 3.2, "RPBE": 3.3, "ωB97M-V on a cluster": 2.3}, "spread_in_decades": 1.2}, {"celsius": 1000, "log10_per_second": {"r²SCAN+rVV10": 4.1, "CCSD(T) on a cluster": 3.7, "HSE06-D3(BJ)": 4.2, "rev-vdW-DF2": 4.6, "RPBE": 4.7, "ωB97M-V on a cluster": 3.9}, "spread_in_decades": 0.9}]}]}, "notes": ["In the potential, 1 of the 9 paths that were found reached the product with no saddle.", "HSE06-D3(BJ)'s values, and those on a cluster that build on them, are less sure, since the program warned of the surface before the step (dispersion reference change)."], "states": {"about": "All of these are r²SCAN+rVV10's, unless a key names another method. An atom's number is its place in the cell, and a bonded neighbour is any atom within about 1.3 times the sum of the covalent radii, which at a saddle can be a mere contact. Energies count from the surface before the step, with any arriving gas far away. An imaginary wavenumber is from DFT's curvature along a direction that the optimiser's model gave, so its size is a lower limit. Stiff vibrations are the harmonic ones above 1300 cm⁻¹, of the atoms around the reacting bonds alone. Bader's charges are left out where their basins were doubtful, and on a slab with covalent bonds between like atoms, where their signs can mislead. Löwdin's are on another scale, and are too positive by the electrons that their orbitals miss, as their mean shows. A slab's gap and edges are those of the whole thin slab at its k-points, surface states and underside included, so they aren't the material's own. Those points omit Γ, so they can overstate even the slab's gap, and serve only to compare states. Where a molecule has no bound empty level, its LUMO is a state of its box. The dipole is the whole cell's, and is positive where its positive end is on top.", "in_order": [{"state": "the surface before the step", "is": "a minimum", "bonded_neighbours_Å": {"Si11": "Si12 2.30, Si23 2.38, Si27 2.38", "Si12": "Si11 2.30, Si28 2.33, Si24 2.33"}, "loewdin_charges_e": {"Si11": -0.14, "Si12": 0.22, "mean of all atoms": 0.04}, "gap_eV": {"r²SCAN+rVV10": 1.17, "HSE06-D3(BJ)": 1.56}, "band_edges_from_the_vacuum_eV": {"r²SCAN+rVV10": {"highest_filled": -5.15, "lowest_empty": -3.97}, "HSE06-D3(BJ)": {"highest_filled": -5.33, "lowest_empty": -3.77}}, "dipole_e_Å": 0.14}, {"state": "the arriving gas", "is": "a molecule of SnH₄", "lengths_Å": {"Sn159–H160": 1.7}, "stiff_vibrations_per_cm": [1944, 1950, 1950, 1950], "bonded_neighbours_Å": {"Sn159": "H160 1.70, H162 1.70, H163 1.71, H161 1.71", "H160": "Sn159 1.70"}, "loewdin_charges_e": {"Sn159": 0.6, "H160": -0.1, "mean of all atoms": 0.04}, "homo_lumo_gap_eV": {"r²SCAN+rVV10": 7.91, "HSE06-D3(BJ)": 8.1}}, {"state": "the path's start", "is": "a minimum", "energy_eV": -0.55, "lengths_Å": {"Sn159–Si11": 3.62, "H160–Si12": 1.71, "Sn159–H160": 1.83}, "stiff_vibrations_per_cm": [1545, 1899, 1980, 2003], "bonded_neighbours_Å": {"Si11": "Si23 2.39, Si27 2.39, Si12 2.39", "Si12": "H160 1.71, Si28 2.35, Si24 2.35, Si11 2.39, Sn159 3.14", "Sn159": "H162 1.69, H163 1.69, H161 1.72, H160 1.83, Si12 3.14", "H160": "Si12 1.71, Sn159 1.83"}, "loewdin_charges_e": {"Si11": -0.25, "Si12": 0.21, "Sn159": 0.77, "H160": -0.09, "mean of all atoms": 0.04}, "gap_eV": {"r²SCAN+rVV10": 1.54, "HSE06-D3(BJ)": 1.96}, "dipole_e_Å": 0.66, "other_bonds_since_the_reactants": "Si12–Sn159 formed"}, {"state": "the saddle", "is": "a saddle", "energy_eV": -0.55, "lengths_Å": {"Sn159–Si11": 3.4, "H160–Si12": 1.66, "Sn159–H160": 1.87}, "angles_deg": {"H160–Sn159–Si11": 71, "Sn159–H160–Si12": 120}, "imaginary_wavenumber_per_cm": 33, "stiff_vibrations_per_cm": [1535, 1874, 1965, 1997], "bonded_neighbours_Å": {"Si11": "Si23 2.39, Si27 2.39, Si12 2.40", "Si12": "H160 1.66, Si24 2.35, Si28 2.35, Si11 2.40, Sn159 3.07", "Sn159": "H163 1.69, H162 1.69, H161 1.72, H160 1.87, Si12 3.07", "H160": "Si12 1.66, Sn159 1.87"}, "loewdin_charges_e": {"Si11": -0.25, "Si12": 0.2, "Sn159": 0.77, "H160": -0.08, "mean of all atoms": 0.04}, "gap_eV": {"r²SCAN+rVV10": 1.6, "HSE06-D3(BJ)": 2.02}, "dipole_e_Å": 0.62}, {"state": "the path's end", "is": "a minimum", "energy_eV": -2.71, "lengths_Å": {"Sn159–Si11": 2.58, "H160–Si12": 1.49, "Sn159–H160": 4.15}, "stiff_vibrations_per_cm": [1899, 1907, 1913, 2156], "bonded_neighbours_Å": {"Si11": "Si27 2.36, Si23 2.36, Si12 2.41, Sn159 2.58", "Si12": "H160 1.49, Si28 2.36, Si24 2.36, Si11 2.41", "Sn159": "H161 1.71, H162 1.71, H163 1.71, Si11 2.58", "H160": "Si12 1.49"}, "loewdin_charges_e": {"Si11": -0.04, "Si12": 0.16, "Sn159": 0.47, "H160": -0.05, "mean of all atoms": 0.04}, "gap_eV": {"r²SCAN+rVV10": 1.97, "HSE06-D3(BJ)": 2.43}, "dipole_e_Å": 0.18}]}, "structures": {"about": "Positions in Å of the reacting groups and the atoms that hold them, with the vacuum along +z. The slab is periodic in its plane, so two bonded atoms may be printed a cell apart. The minima and saddles are r²SCAN+rVV10's.", "the path's start": "Si11 8.23 7.69 15.27; Si12 10.56 7.69 14.71; Si23 7.81 5.84 13.81; Si24 11.41 5.73 13.73; Si27 7.81 9.53 13.81; Si28 11.41 9.65 13.74; Sn159 10.76 7.64 17.85; H160 11.47 7.69 16.15; H161 12.27 7.63 18.67; H162 9.91 9.09 18.04; H163 9.92 6.19 18.02", "the saddle": "Si11 8.24 7.69 15.25; Si12 10.58 7.69 14.72; Si23 7.81 5.84 13.80; Si24 11.42 5.73 13.73; Si27 7.81 9.54 13.80; Si28 11.42 9.65 13.73; Sn159 10.50 7.56 17.79; H160 11.41 7.71 16.16; H161 12.01 7.50 18.61; H162 9.68 9.00 18.13; H163 9.71 6.07 17.89", "the path's end": "Si11 8.39 7.69 14.99; Si12 10.80 7.69 14.99; Si23 7.80 5.77 13.75; Si24 11.42 5.77 13.77; Si27 7.80 9.61 13.75; Si28 11.42 9.61 13.77; Sn159 7.29 7.69 17.32; H160 11.33 7.69 16.38; H161 8.44 7.70 18.58; H162 6.28 9.07 17.49; H163 6.30 6.30 17.50"}, "notes_on_the_results": {"doubts": ["Another proposed path, which might be lower, came to nothing in DFT. The path has a hump, at which no saddle was found."]}, "run_times": ["relaxations with the learned potential PET-MAD and D3(BJ) (158 atoms): 36 s on 8 vCPUs (Intel Xeon).", "search for the step's paths with the learned potential PET-MAD and D3(BJ) (163 atoms): 2,824 s on 16 vCPUs (AMD EPYC).", "r²SCAN+rVV10 relaxation in our DFT code, with the learned potential PET-MAD choosing the steps, 3 runs (158 to 163 atoms): 67 to 122 s each on 16 vCPUs (AMD EPYC, Intel Xeon).", "r²SCAN+rVV10 single point in our DFT code, with a search for lower electronic states, 8 runs (158 to 163 atoms): 142 to 786 s each on 16 vCPUs (AMD EPYC, Intel Xeon).", "r²SCAN+rVV10 relaxation of a molecule in our DFT code, with the learned potential PET-MAD choosing the steps (5 atoms): 16 s on 8 vCPUs (AMD EPYC).", "r²SCAN+rVV10 single point of a molecule in our DFT code, with a search for lower electronic states (5 atoms): 17 s on 8 vCPUs (AMD EPYC).", "r²SCAN+rVV10 search for saddles and their ends in our DFT code, with the learned potential PET-MAD choosing the steps, 2 runs (163 atoms): 787 to 9,866 s each on 16 vCPUs (AMD EPYC).", "rev-vdW-DF2 single point of a molecule in our DFT code, with a search for lower electronic states (5 atoms): 12 s on 8 vCPUs (AMD EPYC).", "RPBE single point of a molecule in our DFT code, with a search for lower electronic states (5 atoms): 8 s on 8 vCPUs (AMD EPYC).", "HSE06-D3(BJ) single point of a molecule in our DFT code, with a search for lower electronic states (5 atoms): 15 s on 8 vCPUs (AMD EPYC).", "rev-vdW-DF2 single point in our DFT code, with a search for lower electronic states (158 atoms): 67 s on 16 vCPUs (AMD EPYC).", "RPBE single point in our DFT code, with a search for lower electronic states (158 atoms): 57 s on 16 vCPUs (AMD EPYC).", "HSE06-D3(BJ) single point in our DFT code, with a search for lower electronic states (158 atoms): 22 s on one H200.", "rev-vdW-DF2 single points on 3 structures in our DFT code, with a search for lower electronic states (163 atoms): 308 s on 16 vCPUs (AMD EPYC).", "RPBE single points on 3 structures in our DFT code, with a search for lower electronic states (163 atoms): 341 s on 16 vCPUs (AMD EPYC).", "HSE06-D3(BJ) single points on 3 structures in our DFT code, with a search for lower electronic states (163 atoms): 59 s on one H200.", "r²SCAN+rVV10 force constants by finite differences in our DFT code, 4 runs (158 to 163 atoms): 352 to 1,114 s each on 16 vCPUs (AMD EPYC).", "r²SCAN+rVV10 force constants by finite differences in our DFT code (5 atoms): 55 s on 8 vCPUs (AMD EPYC).", "single points of a molecule or a capped cluster in HSE06-D3(BJ), ωB97M-V, r²SCAN+rVV10, in a triple-zeta basis, in our DFT code, 5 runs (5 to 26 atoms): 6 to 51 s each on 8 vCPUs (AMD EPYC).", "CCSD(T) of a molecule or a capped cluster in a triple-zeta basis, with MP2 in a quadruple-zeta one, in our DFT code, 4 runs (21 to 26 atoms): 60 to 269 s each on 32 vCPUs (AMD EPYC, Intel Xeon).", "CCSD(T) of a molecule or a capped cluster in a triple-zeta basis, with MP2 in a quadruple-zeta one, in our DFT code (5 atoms): 9 s on 8 vCPUs (AMD EPYC)."]}